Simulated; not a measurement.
{"material": "Pnma CaZrO₃(100) on P4₂/mnm IrO₂(100)", "what": "A dielectric film's permittivity, and the inverse capacitance of its ideal interface, calculated in r²SCAN+rVV10", "check_against_measurements": "The interface capacitance from this method failed its check against measurements, so it is only an ideal, abrupt interface's and shouldn't be taken for a real device's. On six measured capacitors it did worse than guessing, being about 60 m²/F too low for two of amorphous Al₂O₃, for which sapphire stood in, and from 7 too low to 9 too high for the others. The permittivities were far better than guessing, but also missed the bars that were set beforehand: the static one through a few crystals with soft modes, and the electronic one narrowly.", "cell": {"method": "Both lattices are from r²SCAN+rVV10 in VASP, and the electrode is strained to fit the film. This is the pair's smallest fit, whose faces needn't be those that would grow. The learned potential PET-MAD, with D3's dispersion, relaxed 32 placings and chose the endings and how the two lie. r²SCAN+rVV10 in our DFT code then relaxed the stack to 0.01 eV/Å, within any symmetry that it nearly had, and with the electrode's last 3 Å held where that potential left it. The DFT runs have no spin. It wasn't searched for unstable modes, and nothing tests whether the two would react.", "film": {"bulk_lattice_lengths_A": [5.766, 7.999, 5.572], "atoms": 90, "thickness_between_outer_atoms_A": 25.3, "plane_at_the_interface_before_relaxing": "2 O"}, "electrode": {"bulk_lattice_lengths_A": [4.47, 4.47, 3.159], "atoms": 54, "thickness_between_outer_atoms_A": 12.7, "plane_at_the_interface_before_relaxing": "3 O", "strain_in_the_plane": "+3.4% and +1.8%"}, "shortest_distance_across": "1.96 Å, from the electrode's Ir to the film's O"}, "definitions": "The permittivity is along the film's normal. For a film of thickness t, 1/C per area is t/(ε ε₀) plus this one interface's inverse capacitance, and a capacitor's other interface adds its own. t counts from where the film would begin if all its atoms had the density of its middle, and each Å by which that plane is moved into the film adds 11.29/ε m²/F. A negative value only means that the film acts thinner than t. The added oxide thickness is the same quantity in Å of SiO₂. The electrode's imperfect screening is included. A small part of that, the Fermi level's rise within its bands, was worked out from its levels outside the program. Here t counts from 0.19 Å above the electrode's highest atom. Our DFT code's own output counts t from the input's dielectric_boundary, midway between the two sides, and lacks that small part, so it prints another value.", "with_relaxed_ions": {"method": "r²SCAN+rVV10, on 5×3 k-points with 0.15 eV of Gaussian smearing. A charged sheet over the film draws in 3×10¹² electrons per cm², and the values come from a straight line through the potential's change in the film. The ions relax in its field, at 0 K, with the film free along its normal and in shear but clamped in its plane. Constant forces cancel those that the first relaxation left.", "program": "Our DFT code (PAW, 500 eV)", "known_error": "The permittivity was a median of 4% from measurements at room temperature, on 39 crystals, but four of the five measured above 30 came out 18 to 110% too high. The inverse capacitance failed its check, and in trials on about 40 stacks a thicker film, a tighter relaxation or an electrode's finer k-mesh moved it by up to 0.8 m²/F, but for one that then fell into another structure.", "errors_from_the_lines_bend_and_any_leak_alone": {"permittivity": 0.2, "inverse_capacitance_m2_per_F": 0.04}, "static_permittivity": 27.9, "inverse_interface_capacitance_m2_per_F": 1.1, "added_oxide_thickness_A": 0.4}, "with_frozen_ions": {"method": "r²SCAN+rVV10, on 5×3 k-points with 0.15 eV of Gaussian smearing. A charged sheet over the film draws in 3×10¹² electrons per cm², and the values come from a straight line through the potential's change in the film. The ions are frozen.", "program": "Our DFT code (PAW, 500 eV)", "known_error": "The permittivity was 5% too high on average, against 36 measured crystals. This inverse capacitance wasn't compared with measurements. A k-mesh twice as fine moved it by up to 0.3 m²/F on ten electrodes. VASP repeated it within 0.5 on five of the six stacks that had a value in both codes.", "errors_from_the_lines_bend_and_any_leak_alone": {"permittivity": 0.002, "inverse_capacitance_m2_per_F": 0.01}, "electronic_permittivity": 4.32, "inverse_interface_capacitance_m2_per_F": 0.9, "added_oxide_thickness_A": 0.3}, "bulk_crystal": {"method": "The dielectric response of the film's bulk crystal in r²SCAN+rVV10, along the film's normal, at 0 K and in a fixed cell", "program": "our DFT code", "known_error": "Against measurements, the electronic value was 5% too high on average (41 crystals). The static one was a median of 5% off (43), but up to 60% too high where a mode is soft, and over three times too high in rutile.", "warnings": ["Some of these results are doubtful; see the notes after them."], "pressure_at_this_lattice_GPa": -0.7, "static_permittivity": 28.4, "electronic_permittivity": 4.32, "notes_on_the_results": {"warnings": ["The static dielectric tensor may be off by 0.2% because a polar mode is soft. Rerun with .accuracy('high') and without any SCF tolerance, then compare the two tensors."]}}, "structure": {"about": "As relaxed above. The first 90 atoms are the film's.", "cell_in_the_plane_A": [[5.572, 0.0], [0.0, 7.999]], "symbols": "O O Ca O Zr Zr O Ca O O O O Ca O Zr Zr O Ca O O O O Ca O Zr Zr O Ca O O O O Ca O Zr Zr O Ca O O O O Ca O Zr Zr O Ca O O O O Ca O Zr Zr O Ca O O O O Ca O Zr Zr O Ca O O O O Ca O Zr Zr O Ca O O O O Ca O Zr Zr O Ca O O O Ir O O Ir O O Ir O O Ir O O Ir O O Ir O O Ir O O Ir O O Ir O O Ir O O Ir O O Ir O O Ir O O Ir O O Ir O O Ir O O Ir O O Ir O", "positions_A": "3.78 3.82 44.23; 3.78 0.10 44.23; 2.99 5.96 43.56; 0.62 1.96 43.74; 5.48 0.06 43.31; 5.48 3.86 43.31; 5.32 5.96 43.28; 2.80 1.96 43.26; 1.77 4.38 42.25; 1.77 7.53 42.25; 4.63 3.52 41.56; 4.63 0.39 41.56; 0.19 5.96 40.84; 2.26 1.96 40.77; 2.82 -0.04 40.53; 2.82 3.96 40.53; 3.47 5.96 40.35; 5.57 1.96 40.12; 1.18 4.43 39.34; 1.18 7.49 39.34; 3.96 3.51 38.77; 3.95 0.41 38.77; 2.77 5.96 37.95; 0.67 1.96 37.85; 0.06 -0.05 37.61; 0.06 3.97 37.61; 5.03 5.96 37.38; 2.93 1.96 37.33; 1.76 4.43 36.48; 1.75 7.49 36.47; 4.54 3.50 35.89; 4.55 0.42 35.89; 0.14 5.96 35.04; 2.25 1.96 34.99; 2.85 -0.04 34.75; 2.85 3.96 34.75; 3.46 5.96 34.50; 5.56 1.96 34.44; 1.16 4.42 33.60; 1.16 7.50 33.59; 3.95 3.50 33.02; 3.95 0.42 33.01; 2.77 5.96 32.17; 0.67 1.96 32.11; 0.06 -0.04 31.87; 0.06 3.96 31.87; 5.03 5.96 31.63; 2.92 1.97 31.57; 1.75 4.42 30.73; 1.75 7.49 30.71; 4.53 3.50 30.15; 4.54 0.41 30.13; 0.14 5.96 29.29; 2.24 1.96 29.24; 2.85 -0.04 28.99; 2.85 3.96 28.99; 3.45 5.96 28.74; 5.56 1.97 28.70; 1.15 4.41 27.86; 1.17 7.49 27.83; 3.95 3.48 27.28; 3.93 0.42 27.25; 2.76 5.98 26.38; 0.67 1.96 26.35; 0.05 -0.03 26.12; 0.06 3.97 26.13; 5.03 5.96 25.89; 2.93 1.97 25.80; 1.73 4.42 24.96; 1.68 7.50 24.89; 4.50 3.48 24.45; 4.49 0.42 24.41; 0.18 5.99 23.55; 2.27 1.97 23.40; 2.86 7.94 23.20; 2.87 3.98 23.25; 3.49 5.97 23.11; 5.53 1.97 23.02; 1.24 4.56 22.06; 1.26 7.43 21.87; 4.06 3.69 21.57; 4.01 0.32 21.53; 2.90 5.82 20.70; 0.48 2.04 20.86; 5.64 7.94 20.26; 0.19 3.95 20.38; 4.93 6.04 19.67; 2.82 1.85 20.19; 2.31 3.89 19.59; 1.34 0.69 18.93; 5.14 5.97 6.00; 0.96 6.98 6.96; 0.77 5.12 7.78; 5.36 7.83 8.21; 3.78 6.96 9.10; 2.18 6.10 9.96; 4.96 6.10 10.41; 1.00 6.95 11.27; 0.76 5.13 12.10; 5.41 7.80 12.59; 3.79 6.95 13.42; 2.17 6.11 14.25; 4.95 6.11 14.75; 1.01 6.94 15.58; 0.80 5.11 16.32; 5.45 7.74 16.92; 3.81 6.90 17.79; 2.11 6.17 18.57; 1.43 0.64 6.00; 2.81 1.64 6.96; 2.63 7.78 7.78; 1.65 2.49 8.21; 0.06 1.62 9.10; 4.03 0.76 9.96; 1.25 0.76 10.41; 2.86 1.62 11.27; 2.62 7.80 12.10; 1.69 2.46 12.59; 0.07 1.62 13.43; 4.03 0.76 14.26; 1.25 0.77 14.76; 2.87 1.61 15.59; 2.68 7.76 16.42; 1.72 2.48 16.89; 0.12 1.59 17.66; 4.20 0.71 18.74; 3.28 3.31 6.00; 4.67 4.31 6.96; 4.48 2.45 7.78; 3.50 5.16 8.21; 1.92 4.29 9.10; 0.32 3.43 9.96; 3.11 3.43 10.41; 4.72 4.28 11.27; 4.47 2.46 12.11; 3.55 5.12 12.58; 1.93 4.28 13.42; 0.30 3.44 14.25; 3.08 3.43 14.75; 4.70 4.28 15.59; 4.47 2.45 16.39; 3.55 5.08 16.98; 1.87 4.35 17.74; 0.12 3.47 18.40"}, "notes_on_the_results": {"warnings": ["At the interface, 1 O of the film's atoms lost at least half of their bonds within it."]}, "run_times": ["structure search with the learned potential PET-MAD and D3 (144 atoms): 282 s on 16 vCPUs (AMD EPYC).", "r²SCAN+rVV10 relaxation of the stack in our DFT code (144 atoms): 391 s on 32 vCPUs (AMD EPYC).", "r²SCAN+rVV10 gating of the stack with frozen ions in our DFT code (144 atoms): 879 s on 16 vCPUs (AMD EPYC).", "r²SCAN+rVV10 gating of the stack with relaxed ions in our DFT code (144 atoms): 1,794 s on 32 vCPUs (AMD EPYC).", "r²SCAN+rVV10 dielectric response of the bulk crystal in our DFT code (20 atoms): 109 s on 16 vCPUs (AMD EPYC)."]}